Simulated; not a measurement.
{"formula": "La3Au3Al", "space_group": "C2/m", "property": "Mössbauer parameters", "of": {"nucleus": "197Au"}, "method": {"name": "r²SCAN", "program": "dft", "known_error": "Those of linear gold(I) were 11 to 38% too small, and those of square-planar gold(III) up to 1.9 mm/s off, most of all where the measured one is near zero."}, "notes": ["Spin–orbit coupling is left out, which can move the gradients at and beside Au. In our tests it moved some heavy elements' by next to nothing, and Bi's in Bi₂Se₃ by over half.", "Where the asymmetry is near 1, the signs and Vzz's axis say little.", "The line was fitted to shifts from −1.47 to +2.45 mm/s, so one outside that range may be further off."], "structure": {"cell": {"a": 11.475, "b": 4.341, "c": 15.631, "beta": 110.39}, "sites": [["La", "4i", 0.0198, 0, 0.3851], ["La", "4i", 0.0976, 0, 0.92], ["La", "4i", 0.2411, 0, 0.2328], ["Au", "4i", 0.3601, 0, 0.4545], ["Au", "4i", 0.375, 0, 0.9226], ["Au", "4i", 0.4665, 0, 0.7612], ["Al", "4i", 0.2615, 0, 0.591]], "relaxed_in": "r²SCAN", "starting_structure": "a calculated one from the Alexandria database"}, "values": {"sites": {"Au1": {"isomer_shift_mm_per_s": null, "quadrupole_splitting_mm_per_s": -1.47, "Vzz_1e21_V_per_m2": -12.9, "asymmetry": 0.69, "Vzz_axis": "along b"}, "Au2": {"isomer_shift_mm_per_s": null, "quadrupole_splitting_mm_per_s": 1.7, "Vzz_1e21_V_per_m2": 15.9, "asymmetry": 0.23, "Vzz_axis": "along b"}, "Au3": {"isomer_shift_mm_per_s": null, "quadrupole_splitting_mm_per_s": 1.98, "Vzz_1e21_V_per_m2": 16.9, "asymmetry": 0.81, "Vzz_axis": "along b"}}}, "ground_state": {"method": "r²SCAN", "program": "dft", "energy_above_hull_meV_per_atom": 49, "magnetic_order": "none"}, "notes_on_the_results": {"notes": ["The parameters are for atoms at rest. Velocities are for the γ ray of 77.3 keV. The splitting has the sign of eQVzz, for the ground level's tabulated quadrupole moment Q of +547 mb (Stone, IAEA, INDC(NDS)-0833, 2021). A site's number counts its element's sites in the structure's order.", "At Au1 the isomer shift comes out as +5.64 mm/s.", "At Au2 the isomer shift comes out as +6.80 mm/s.", "At Au3 the isomer shift comes out as +6.53 mm/s.", "By Löwdin's projections in the DFT code, Au1's d orbitals hold 9.53 electrons, and dxy + dx²−y² − (dxz + dyz)/2 − dz² is +0.02, with z along the axis of Vzz; Au2's d orbitals hold 9.58 electrons, and dxy + dx²−y² − (dxz + dyz)/2 − dz² is 0.00, with z along the axis of Vzz; Au3's d orbitals hold 9.56 electrons, and dxy + dx²−y² − (dxz + dyz)/2 − dz² is 0.00, with z along the axis of Vzz. These counts move charge from anions to cations, so they compare only between sites with like neighbours, and to about 0.03 electron. A positive imbalance makes Vzz more positive, but uneven p orbitals, which aren't counted, often outweigh it.", "The isomer shift is against a source in Pt, from the density at the nucleus by a straight line that is fitted to the measured shifts of 12 sites. It misses those by nearly a fifth of their range, so the shift isn't given as a value."]}, "run_times": {"this_property": ["r²SCAN single point with electric field gradients (14 atoms, 576 k-points): 76 s on 16 vCPUs (Intel Xeon).", "r²SCAN single point with electric field gradients on a coarser k-mesh as a check (14 atoms, 288 k-points): 1.8 min on 4 vCPUs (Intel Xeon).", "r²SCAN single point (14 atoms, 288 k-points): 57 s on 16 vCPUs (Intel Xeon).", "Together these used 43 vCPU-minutes."]}}